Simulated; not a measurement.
{"material": "amorphous In₃₈Al₂₃Si₂₀Sn₁₉ oxide", "family": "amorphous oxide semiconductors", "design": {"base": "In", "second": "Sn", "second_percent": 19, "third": "Al", "third_percent": 23, "fourth": "Si", "fourth_percent": 20}, "nominal_atomic_percent": {"Al": 8.53, "In": 14.1, "O": 62.89, "Si": 7.42, "Sn": 7.05}, "method": "One cell of this glass, which learned potentials quenched from the melt and DFT then relaxed. One cell's values scatter about the glass's. Springs kept the hot anions from pairing. So fast a quench leaves more disorder than a real glass has, and the composition may really crystallise or unmix. VASP then calculated the cells in r²SCAN+rVV10 at one k-point, without spin. A cell counts as relaxed if no force is over 0.15 eV/Å. A learned potential proposes how the ions follow a strain or a field, and directions in which it slides are pinned. That can leave one cell's modulus a fifth too high. The moduli are Voigt's averages, an upper bound. Neighbours are counted within 1.32 times the cation's usual distance to its three nearest anions, and their means are over the cations. The mean bond length averages each kind of bond's median. The formation energy is from the elements' crystals and molecules, whose runs had their own cutoff and k-meshes, with no correction. The electrons' responses are plain r²SCAN's. The spectrum is of independent electrons on a finer mesh, with the empty bands raised by HSE06's shift. Tauc's line is fitted where α is 30,000 to 200,000 per cm, and no gap is given where it ends well below the cells' lowest transitions. The index is at 633 nm, from ε∞ in a finite field, with that spectrum's dispersion.", "check_against_measurements": {"summary": "Against measurements on dense films and bulk glasses of oxides and oxynitrides, this method's mean error, and its root-mean-square error in a change, were: density 1% low and 5% (45 cases); Young's modulus 18% low and 21% (29 cases); index 1% high and 3% (34 cases); dielectric constant κ 3% low and 37% (76 cases); Tauc gap 13% low and 23% (31 cases, and 1 with no value). Over amorphous materials of all sorts, they were 1% high and 2% for 50 bond lengths, and 1% high and 13% for 53 coordination numbers. No formation energy or thermal conductivity was compared.", "properties": {"density": {"bar": "met", "least_change_taken_as_resolved": "12%"}, "Young's modulus": {"bar": "missed, with an error in a change of 21% (23% among films), against a bar of 11% and 64% for predicting no change", "least_change_taken_as_resolved": "26%"}, "refractive index": {"bar": "missed, with an error in a change of 4.1% among films, against a bar of 3.5% and 19% for predicting no change", "least_change_taken_as_resolved": "7%"}, "dielectric constant κ": {"bar": "missed, with an error in a change of 37% (45% among films), against a bar of 15% and 90% for predicting no change", "least_change_taken_as_resolved": "57%"}, "mean bond length": {"bar": "missed, with an error in a change of 2.7% among films, against a bar of 2% and 22% for predicting no change", "least_change_taken_as_resolved": "4%"}, "mean coordination number": {"bar": "missed, with an error in a change of 13% (15% among films), against a bar of 10% and 69% for predicting no change", "least_change_taken_as_resolved": "17%"}}}, "atoms_in_the_cell": {"Al": 8, "In": 14, "O": 61, "Si": 7, "Sn": 7}, "density_g_per_cm3": 5.424, "youngs_modulus_gpa": 98.895, "mean_coordination": 5.222, "mean_bond_length_angstrom": 1.993, "formation_energy_ev_per_atom": -2.317, "bulk_modulus_gpa": 112.684, "shear_modulus_gpa": 36.527, "failures": [], "structure_from_the_learned_potential": {"cubic_cell_side_angstrom": 10.55, "positions_angstrom": {"Al": [[0.582, 1.093, 4.139], [5.911, 1.149, 7.551], [8.183, 5.578, 2.909], [0.504, 6.443, 2.844], [7.456, 7.115, 7.11], [9.281, 4.522, 5.617], [2.757, 4.686, 7.219], [5.414, 9.366, 8.993]], "In": [[9.184, 9.785, 7.1], [9.299, 8.585, 4.303], [5.991, 9.012, 4.903], [8.596, 3.888, 8.581], [8.079, 2.654, 2.688], [9.756, 8.492, 10.322], [2.261, 7.77, 5.345], [7.008, 9.837, 1.759], [2.881, 3.042, 10.165], [0.644, 5.675, 10.485], [3.898, 6.643, 9.887], [9.844, 1.361, 10.441], [5.027, 2.631, 4.601], [5.598, 5.058, 1.566]], "O": [[6.038, 2.933, 8.206], [3.819, 7.001, 3.996], [8.061, 2.652, 10.148], [8.352, 3.304, 6.489], [9.997, 2.125, 2.069], [2.221, 3.285, 8.133], [7.59, 0.859, 6.912], [2.498, 3.102, 1.969], [4.09, 6.574, 1.504], [1.852, 6.195, 6.903], [9.989, 2.302, 8.481], [3.902, 9.443, 4.868], [8.965, 6.083, 6.344], [0.916, 10.006, 0.184], [2.454, 8.95, 7.05], [5.274, 9.95, 7.269], [3.6, 1.263, 0.577], [0.915, 2.938, 3.78], [0.06, 8.339, 5.999], [9.351, 6.833, 3.192], [0.345, 3.877, 6.078], [8.784, 4.304, 3.984], [6.739, 1.381, 1.659], [6.128, 8.845, 0.119], [1.152, 5.546, 4.233], [5.862, 0.582, 9.273], [0.93, 7.69, 9.151], [6.645, 6.294, 3.253], [2.675, 0.721, 8.283], [4.341, 5.139, 7.929], [2.896, 4.023, 5.531], [9.657, 1.216, 5.352], [5.522, 8.611, 2.808], [7.068, 5.346, 7.956], [8.999, 7.981, 8.261], [0.518, 7.395, 1.221], [6.517, 7.912, 8.538], [7.849, 8.626, 6.03], [7.648, 9.726, 3.702], [1.884, 0.739, 2.729], [0.195, 10.475, 8.204], [7.615, 4.426, 1.67], [5.954, 7.066, 5.979], [8.225, 7.182, 0.29], [5.725, 4.254, 5.926], [2.538, 5.174, 9.993], [3.786, 8.653, 9.4], [10.427, 10.13, 3.393], [4.669, 1.632, 6.338], [3.17, 8.928, 1.854], [7.179, 2.01, 4.512], [4.914, 3.606, 0.18], [1.253, 7.935, 3.546], [5.894, 6.154, 10.292], [1.692, 1.047, 5.67], [4.895, 4.279, 3.39], [8.72, 10.196, 0.37], [10.051, 5.364, 8.828], [0.804, 2.895, 0.23], [0.366, 4.825, 1.865], [4.352, 1.398, 3.181]], "Si": [[6.833, 7.452, 10.116], [4.131, 7.845, 2.535], [0.786, 3.196, 1.938], [5.77, 4.429, 7.561], [3.191, 1.57, 2.123], [1.419, 4.107, 4.851], [8.213, 1.845, 5.761]], "Sn": [[5.327, 5.781, 4.63], [1.303, 9.384, 2.119], [1.021, 1.799, 7.454], [10.543, 6.858, 7.462], [3.439, 0.025, 6.399], [1.937, 9.474, 8.956], [6.164, 2.128, 10.458]]}}, "structure_relaxed_by_dft": {"cubic_cell_side_angstrom": 10.542, "positions_angstrom": {"Al": [[0.585, 1.097, 4.127], [5.907, 1.144, 7.546], [8.18, 5.565, 2.917], [0.506, 6.439, 2.838], [7.446, 7.105, 7.106], [9.28, 4.517, 5.619], [2.755, 4.691, 7.224], [5.41, 9.356, 8.991]], "In": [[9.174, 9.78, 7.086], [9.281, 8.581, 4.292], [5.986, 9.013, 4.909], [8.587, 3.875, 8.589], [8.074, 2.64, 2.682], [9.746, 8.489, 10.303], [2.246, 7.762, 5.342], [6.988, 9.828, 1.766], [2.875, 3.039, 10.147], [0.636, 5.667, 10.476], [3.894, 6.632, 9.875], [9.834, 1.356, 10.453], [5.028, 2.64, 4.601], [5.585, 5.052, 1.568]], "O": [[6.038, 2.929, 8.199], [3.803, 7.003, 3.999], [8.05, 2.638, 10.155], [8.347, 3.303, 6.49], [9.997, 2.117, 2.078], [2.22, 3.277, 8.115], [7.583, 0.854, 6.906], [2.502, 3.096, 1.957], [4.073, 6.569, 1.503], [1.849, 6.19, 6.894], [9.973, 2.283, 8.481], [3.904, 9.453, 4.85], [8.958, 6.079, 6.335], [0.916, 10.012, 0.175], [2.466, 8.939, 7.043], [5.263, 9.942, 7.266], [3.613, 1.259, 0.569], [0.929, 2.941, 3.774], [0.064, 8.332, 5.988], [9.344, 6.828, 3.184], [0.349, 3.859, 6.075], [8.794, 4.293, 3.983], [6.723, 1.376, 1.663], [6.126, 8.834, 0.121], [1.15, 5.55, 4.238], [5.871, 0.575, 9.265], [0.934, 7.684, 9.14], [6.645, 6.281, 3.273], [2.673, 0.73, 8.276], [4.341, 5.137, 7.927], [2.906, 4.028, 5.533], [9.652, 1.216, 5.347], [5.519, 8.598, 2.809], [7.07, 5.347, 7.953], [8.992, 7.976, 8.251], [0.518, 7.395, 1.218], [6.513, 7.904, 8.529], [7.84, 8.613, 6.024], [7.643, 9.742, 3.706], [1.884, 0.739, 2.723], [0.206, 10.452, 8.178], [7.606, 4.419, 1.676], [5.936, 7.065, 5.98], [8.23, 7.166, 0.283], [5.731, 4.26, 5.921], [2.527, 5.167, 9.968], [3.782, 8.647, 9.401], [10.419, 10.124, 3.393], [4.67, 1.638, 6.337], [3.168, 8.937, 1.843], [7.167, 2.014, 4.509], [4.904, 3.612, 0.167], [1.263, 7.929, 3.533], [5.889, 6.142, 10.288], [1.692, 1.054, 5.658], [4.863, 4.284, 3.384], [8.717, 10.18, 0.404], [10.051, 5.349, 8.808], [0.798, 2.9, 0.232], [0.374, 4.825, 1.869], [4.356, 1.401, 3.184]], "Si": [[6.831, 7.441, 10.108], [4.118, 7.844, 2.532], [0.792, 3.194, 1.943], [5.772, 4.429, 7.559], [3.197, 1.563, 2.119], [1.427, 4.107, 4.85], [8.205, 1.845, 5.757]], "Sn": [[5.305, 5.781, 4.631], [1.296, 9.376, 2.108], [1.01, 1.799, 7.437], [10.535, 6.855, 7.455], [3.436, 0.033, 6.387], [1.944, 9.468, 8.945], [6.144, 2.122, 10.456]]}}, "run_times": ["melt and quench on the learned potential PET-MAD-S 1.6 (with VASP's single points, to correct its pressure), 6 runs (97 to 102 atoms): 1,844 to 6,821 s each on 16 vCPUs (AMD EPYC, Intel Xeon).", "r²SCAN+rVV10 relaxation in VASP, 6 runs (97 to 102 atoms): 367 to 1,748 s each on 16 vCPUs (AMD EPYC, Intel Xeon).", "r²SCAN response to a field in VASP, 4 runs (97 to 102 atoms): 1,276 to 4,311 s each on 16 vCPUs (AMD EPYC).", "r²SCAN+rVV10 force constants in VASP, 4 runs (97 to 102 atoms): 912 to 1,647 s each on 16 vCPUs (AMD EPYC).", "r²SCAN+rVV10 elastic constants in VASP, 6 runs (97 to 102 atoms): 903 to 2,137 s each on 16 vCPUs (AMD EPYC, Intel Xeon).", "HSE06 levels in VASP, 4 runs (97 to 102 atoms): 205 to 323 s each on 16 vCPUs (AMD EPYC).", "r²SCAN optical spectrum in VASP, 4 runs (97 to 102 atoms): 822 to 2,414 s each on 16 vCPUs (AMD EPYC, Intel Xeon)."]}